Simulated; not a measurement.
{"formula": "MgZrS3", "space_group": "P2_1/m", "property": "elastic stiffness", "method": {"name": "r²SCAN, from the stresses under strains of about 1% with the atoms relaxed, at 0 K", "program": "dft", "known_error": "In our tests of r²SCAN on semiconductors and insulators without moments, the bulk modulus was typically 6% from the measured one (167 crystals), and the shear modulus 4%, mostly too high (57)."}, "notes": ["The constants are the independent ones, in Voigt's notation, with x along a and y in the plane of a and b.", "The first three moduli are a polycrystal's, as Hill's means of Reuss's and Voigt's bounds, and they give the sound speeds and the Debye temperature. The hydrostatic bulk modulus is a single crystal's, in the limit of zero pressure. The minimum conductivity is Cahill's estimate of what vibrations alone would carry in the same solid fully disordered, at high temperature, and isn't the crystal's.", "An elastically stable crystal can still have unstable vibrations.", "The remaining notes are on the crystal's structure and ground state.", "The gap in r²SCAN is typically 20 to 30% too narrow, by our tests."], "structure": {"cell": {"a": 6.507, "b": 3.72, "c": 9.065, "beta": 101.44}, "sites": [["Mg", "2e", 0.2179, 0.25, 0.4615], ["Zr", "2e", 0.3468, 0.25, 0.8341], ["S", "2e", 0.5428, 0.25, 0.3427], ["S", "2e", 0.7291, 0.25, 0.9954], ["S", "2e", 0.9925, 0.25, 0.6717]], "relaxed_in": "r²SCAN", "starting_structure": "a calculated one from the Alexandria database"}, "values": {"bulk_modulus_GPa": 52.3, "shear_modulus_GPa": 28.1, "young_modulus_GPa": 71.5, "poisson_ratio": 0.27, "elastically_stable": true, "elastic_constants_GPa": {"C11": 81.5, "C12": 26.5, "C13": 38.4, "C22": 125, "C23": 22.8, "C33": 110, "C44": 29.6, "C55": 31.6, "C66": 15.9, "C15": 6.3, "C25": 3.3, "C35": 23.3, "C46": -1.4}, "density_g_per_cm3": 3.27, "hydrostatic_bulk_modulus_GPa": 50.1, "bulk_modulus_bounds_GPa": [50.1, 54.6], "shear_modulus_bounds_GPa": [25.6, 30.6], "universal_anisotropy_index": 1.1, "bulk_over_shear_modulus": 1.86, "young_moduli_along_x_y_z_GPa": [65.1, 115, 77.3], "linear_compressibilities_along_x_y_z_per_TPa": [7.91, 5.29, 6.77], "longitudinal_sound_speed_km_per_s": 5.24, "transverse_sound_speed_km_per_s": 2.93, "mean_sound_speed_km_per_s": 3.26, "debye_temperature_K": 349, "minimum_lattice_thermal_conductivity_W_per_m_K": 0.8}, "ground_state": {"method": "r²SCAN", "program": "dft", "energy_above_hull_meV_per_atom": 46, "magnetic_order": "none"}, "run_times": {"this_property": ["r²SCAN relaxation in a fixed cell for the elastic constants, 9 runs (10 atoms, 80 k-points): from 8 s (2 steps) to 19 s (6 steps) on 16 vCPUs (AMD EPYC), summing to 2.2 min."]}}